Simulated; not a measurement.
{"formula": "KAu4In2", "space_group": "I4/mcm", "property": "relaxed structure and formation energy", "method": {"name": "r²SCAN", "program": "dft", "known_error": "On alloys and other crystals with few anions or none in our tests, it missed measured formation enthalpies by 0.05 eV per atom and volumes by 1.5% on average. Its competing phases and elements may have used any of our builds. Put on one zero, their energies agreed within 0.13 meV per atom in nine of ten, but about one magnetic run in fifty ended in another state."}, "notes": ["A learned potential took the relaxation's first steps, and DFT finished it. No distortion of lower symmetry was looked for, except any that an order of spins or orbitals brings, so the crystal may be unstable against one.", "The values with spin–orbit coupling rest on a further run, with no atom moved. All the others leave it out.", "The hull is built from a list of measured and predicted phases of these elements, in the same method. Most of those were relaxed by a learned potential and then loosely by DFT, which in a few left the potential's cell as it was.", "In our tests the cohesive energies of 22 transition metals missed by 0.4 eV per atom on average, and a compound carries its elements' errors in proportion.", "The states at the Fermi level are averaged over about 0.1 eV.", "The formation energy is relative to bcc K, fcc Au and tetragonal In.", "Our list of phases has no other structure of this formula, so none was compared."], "values": {"formation_energy_eV_per_atom": -0.335, "energy_above_hull_meV_per_atom": 0, "cohesive_energy_eV_per_atom": 3.1, "band_gap_eV": 0.0, "states_at_fermi_level_per_eV_per_atom": 0.25, "unenhanced_sommerfeld_coefficient_mJ_per_K2_per_mol_of_atoms": 0.59, "density_g_per_cm3": 10.92, "volume_Å3_per_atom": 22.96, "magnetic_order": "none", "formation_energy_with_spin_orbit_eV_per_atom": -0.338, "band_gap_with_spin_orbit_eV": 0.0, "states_at_fermi_level_with_spin_orbit_per_eV_per_atom": 0.25, "dimensions_of_bonding": 3, "is_polar": false, "nearest_neighbours_Å": {"Au–Au": 2.78, "Au–In": 2.82, "K–Au": 3.4}, "neighbours": {"K": "8 Au at 3.40 Å, 8 In at 3.96 Å and 2 K at 4.21 Å", "Au": "4 Au (1 at 2.78, 1 at 2.83 and 2 at 3.00 Å), 4 In (1 at 2.82, 1 at 2.88 and 2 at 2.94 Å) and 2 K at 3.40 Å", "In": "8 Au (2 at 2.82, 2 at 2.88 and 4 at 2.94 Å), 1 In at 3.57 Å and 4 K at 3.96 Å"}, "lowest_mixture_of_other_formulas": [{"formula": "KAu3In3", "space_group": "Pmmn", "share_of_atoms": 0.6, "formation_energy_eV_per_atom": -0.363, "structure_is_by_analogy": true}, {"formula": "KAu5", "space_group": "P6/mmm", "share_of_atoms": 0.343, "formation_energy_eV_per_atom": -0.247, "structure_is_from": "the Materials Project"}, {"formula": "AuIn", "space_group": "Cmcm", "share_of_atoms": 0.057, "formation_energy_eV_per_atom": -0.28, "structure_is_from": "our own calculations"}], "energy_above_that_mixture_meV_per_atom": -17}, "measured": ["Measured at an unlisted temperature: a = 8.668 Å and c = 8.368 Å (Li and Corbett, Journal of the American Chemical Society, 2006; COD 4110908). The relaxed volume is 2.3% larger. In the measured cell, the relaxed fractional coordinates put every atom within 0.03 Å of its measured place.", "Measured: volume 22.45 Å³/atom (293 K, diffraction)."], "structure": {"cell": {"a": 8.735, "c": 8.426}, "sites": [["K", "4a", 0, 0, 0.25], ["Au", "16l", 0.1512, 0.6512, 0.1651], ["In", "8h", 0.3553, 0.8553, 0]], "relaxed_in": "r²SCAN", "before_relaxation": {"source": "a measured one from the Crystallography Open Database", "space_group": "I4/mcm", "cell": {"a": 8.668, "c": 8.368}, "sites": [["K", "4a", 0, 0, 0.25], ["Au", "16l", 0.1498, 0.6498, 0.1653], ["In", "8h", 0.3534, 0.8534, 0]]}}, "notes_on_the_results": {"notes": ["The relaxed crystal is itself among the listed phases, one from the Materials Project, and the Materials Project or the COD lists a sample in its space group.", "No lower state came from starting with parallel spins.", "Its electrons could fill whole bands, but these overlap the next by at least 1.25 eV."]}, "run_times": {"relaxation_and_ground_state": ["r²SCAN single point, 5 runs (14 atoms): from 11 s (5×5×5 k-mesh, light settings) to 27 s (5×5×5 k-mesh, spin-polarised, light settings) on 4 vCPUs (AMD EPYC), summing to 91 s.", "r²SCAN relaxation, 2 runs (14 atoms): 10 s (5×5×5 k-mesh, 5 steps) and 14 s (256 k-points, 4 steps) on 16 vCPUs (AMD EPYC).", "r²SCAN single point with band energies (14 atoms, 192 k-points, bands at 95 k-points): 16 s on 16 vCPUs (AMD EPYC).", "r²SCAN single point with density of states (14 atoms, 4×4×4 k-mesh, 8×8×8 k-mesh for the density of states): 12 s on 16 vCPUs (AMD EPYC).", "r²SCAN+SOC single point with density of states (14 atoms, 4×4×4 k-mesh, 8×8×8 k-mesh for the density of states): 28 s on 16 vCPUs (AMD EPYC).", "Together these used 27 vCPU-minutes."]}}